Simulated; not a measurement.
{"formula": "KInSiSe3", "space_group": "P-1", "property": "relaxed structure and formation energy", "method": {"name": "r²SCAN+rVV10", "program": "dft"}, "notes": ["The hull is built from a list of measured and predicted phases of these elements, in the same method. Most of those were relaxed by a learned potential and then loosely by DFT, which in a few left the potential's cell as it was.", "A label such as Se1 counts that element's sites, in the structure's order.", "The formation energy is relative to bcc K, fcc In, diamond Si and trigonal Se.", "Our list of phases has no other structure of this formula, so none was compared.", "The gap in r²SCAN+rVV10 is typically 20 to 30% too narrow, by our tests."], "values": {"formation_energy_eV_per_atom": -0.788, "energy_above_hull_meV_per_atom": 90, "cohesive_energy_eV_per_atom": 3.54, "band_gap_eV": 1.31, "gap_is_direct": false, "least_direct_gap_eV": 1.43, "density_g_per_cm3": 4.0, "volume_Å3_per_atom": 29.02, "magnetic_order": "none", "dimensions_of_bonding": 3, "is_polar": false, "nearest_neighbours_Å": {"Si–Se": 2.24, "In–Se": 2.9, "K–Se": 3.33}, "neighbours": {"K": "8 Se at 3.33 to 3.75 Å [1 more Se at 4.43 Å]", "In": "4 Se (3 at 2.90 to 3.08 and 1 at 3.48 Å) [InSe₄, all to one side, with angles of 77 to 165°; 1 more Se at 3.70 Å]", "Si": "4 Se (1 at 2.24, 1 at 2.25 and 2 at 2.33 Å) [SiSe₄ tetrahedron, angles 97 to 114°]", "Se1": "1 Si at 2.24 Å, 2 In at 3.00 and 3.08 Å and 2 K at 3.33 and 3.45 Å", "Se2": "2 Si at 2.33 Å (83° apart) and 3 K (1 at 3.58, 1 at 3.67 and 1 at 3.75 Å)", "Se3": "1 Si at 2.25 Å, 2 In at 2.90 and 3.48 Å and 3 K (1 at 3.40, 1 at 3.41 and 1 at 3.60 Å)"}, "shortest_distances_of_other_pairs_Å": {"Si–Si": 3.1, "In–Si": 3.56, "K–In": 3.81, "K–Si": 3.94}, "lowest_mixture_of_other_formulas": [{"formula": "KInSe2", "space_group": "I4/mcm", "share_of_atoms": 0.476, "formation_energy_eV_per_atom": -1.109, "structure_is_by_analogy": true}, {"formula": "InSiSe3", "space_group": "P-31m", "share_of_atoms": 0.238, "formation_energy_eV_per_atom": -0.616, "structure_is_by_analogy": true}, {"formula": "K2Si2Se5", "space_group": "P2_1/c", "share_of_atoms": 0.214, "formation_energy_eV_per_atom": -0.95, "structure_is_by_analogy": true}, {"formula": "Si", "share_of_atoms": 0.071}], "energy_above_that_mixture_meV_per_atom": 90}, "structure": {"cell": {"a": 6.915, "b": 6.979, "c": 8.736, "alpha": 90.31, "beta": 69.08, "gamma": 64.25}, "sites": [["K", "2i", 0.1091, 0.0815, 0.1741], ["In", "2i", 0.2821, 0.3359, 0.5876], ["Si", "2i", 0.4436, 0.4613, 0.1816], ["Se", "2i", 0.2637, 0.7191, 0.4098], ["Se", "2i", 0.2278, 0.5352, 0.0177], ["Se", "2i", 0.4534, 0.8741, 0.7613]], "relaxed_in": "r²SCAN+rVV10", "before_relaxation": {"source": "a calculated one from the Open Quantum Materials Database", "space_group": "P-1", "cell": {"a": 6.947, "b": 7.408, "c": 8.895, "alpha": 88.13, "beta": 67.31, "gamma": 64.31}, "sites": [["K", "2i", 0.1119, 0.0603, 0.1798], ["In", "2i", 0.2904, 0.3153, 0.5902], ["Si", "2i", 0.4343, 0.4532, 0.1803], ["Se", "2i", 0.2286, 0.6875, 0.4116], ["Se", "2i", 0.2347, 0.5211, 0.0081], ["Se", "2i", 0.4541, 0.8701, 0.7668]]}}, "notes_on_the_results": {"notes": ["DFT reaches this structure both by itself and after a learned potential has taken the relaxation's first steps. No distortion of lower symmetry was looked for, except any that an order of spins or orbitals brings, so the crystal may be unstable against one.", "Through its 4 Se, In shares edges with 2 In and 1 Si, and corners with 2 Si. Through its 4 Se, Si shares edges with 1 In and 1 Si, and corners with 2 In. That count leaves out K.", "The KInSe₂ in the mixture lies 14 meV per atom below a measured form, which is in space group C2/c (COD 1526917).", "No moments survive from a start with parallel spins.", "The band gap is indirect, from a point near k = (0.5, 0.38, 0.04) to the zone-boundary point k = (0, 0, 0.5). The least direct gap lies at the zone-boundary point k = (0.5, 0.5, 0). Here k is in the reciprocal axes of the conventional cell."], "on_the_method": {"known_error": "On compounds with a large volume per atom in our tests, it missed measured formation enthalpies by 0.06 eV per atom and volumes by 1.7% on average. Its competing phases and elements may have used any of our builds. Put on one zero, their energies agreed within 0.13 meV per atom in nine of ten, but about one magnetic run in fifty ended in another state."}}, "run_times": {"relaxation_and_ground_state": ["The learned potential PET-MAD, first guess at the structure, which DFT may not use (12 atoms): 14 s on 4 vCPUs (AMD EPYC).", "r²SCAN+rVV10 single point, 3 runs (12 atoms): from 10 s (36 k-points, spin-polarised) to 15 s (120 k-points) on 16 vCPUs (Intel Xeon), summing to 35 s.", "r²SCAN+rVV10 relaxation, 3 runs (12 atoms): from 10 s (3×3×3 k-mesh, 2 steps) to 19 s (36 k-points, 7 steps) on 16 vCPUs, summing to 43 s.", "r²SCAN+rVV10 single point with band energies, 3 runs (12 atoms, 36 k-points): from 4 s (bands at 15 k-points) to 26 s (bands at 131 k-points) on 16 vCPUs, summing to 38 s.", "Together these used 32 vCPU-minutes."]}}